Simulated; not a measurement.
{"formula": "ThCoSi3", "space_group": "I4mm", "property": "Bader charges", "method": {"name": "r²SCAN, with Bader's analysis of the density", "program": "our DFT code", "known_error": "In our tests on over 100 crystals, our DFT code's and VASP's mean charges of an element differed by 0.01 e in the median, and by about 0.3 e at most, in perchlorates, where our DFT code's match a calculation with all the electrons."}, "notes": ["Sites are numbered by element in the order of the structure's list, and are given only where an element's atoms differ by 0.05 e or more.", "A Bader charge is not an oxidation state: in a salt it's usually smaller, and in an alloy it also counts how the atoms share the space.", "Our own script averages the atoms' charges, and gives any maximum of the density on a bond between two like atoms of a non-metal or metalloid to those atoms.", "Electrons between the atoms, as in an electride, count as an atom's unless the density has a maximum there.", "The values leave out spin–orbit coupling."], "structure": {"cell": {"a": 4.158, "c": 9.441}, "sites": [["Th", "2a", 0, 0, 0], ["Co", "2a", 0, 0, 0.3393], ["Si", "2a", 0, 0, 0.5798], ["Si", "4b", 0, 0.5, 0.2409]], "relaxed_in": "r²SCAN", "starting_structure": "a calculated one from the Materials Project"}, "values": {"mean_charges_e": {"Th": 1.77, "Co": -0.93, "Si": -0.28}, "charges_of_unlike_sites_e": {"Si1": -0.63, "Si2": -0.11}, "mean_basin_volumes_Å3": {"Th": 20.4, "Co": 14.3, "Si": 15.6}}, "ground_state": {"method": "r²SCAN", "program": "our DFT code", "energy_above_hull_meV_per_atom": 0, "magnetic_order": "none"}, "run_times": {"this_property": ["Our DFT code, r²SCAN single point with Bader charges (5 atoms, 1,152 k-points): 9 s on 4 vCPUs (AMD EPYC)."]}}